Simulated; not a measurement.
{"formula": "Cs2PuBr2Cl4", "space_group": "I4/mmm", "property": "relaxed structure and formation energy", "method": {"name": "r²SCAN+rVV10", "program": "dft", "known_error": "On compounds of Pa to Cm in our tests, with or without rVV10, it missed over 50 measured formation enthalpies by 0.07 to 0.08 eV per atom and 147 volumes by 2.2% on average."}, "notes": ["A learned potential took the relaxation's first steps, and DFT finished it. No distortion of lower symmetry was looked for, except any that an order of spins or orbitals brings, so the crystal may be unstable against one.", "The values with spin–orbit coupling rest on a further run, with no atom moved and the spins started along c. All the others leave it out. With Pa to Cm we haven't tested the coupling's effect on the formation energy against measurement, and it can differ much between functionals and between programs.", "The hull is built from a list of measured and predicted phases of these elements, in the same method. Most of those were relaxed by a learned potential and then loosely by DFT, which in a few left the potential's cell as it was.", "In our tests the cohesive energies of Th to Cm missed by up to 1 eV per atom.", "The density takes Pu's mass number as 244.", "The formation energy is relative to bcc Cs, distorted δ-Pu (not its usual form, antiferromagnetic in r²SCAN+rVV10, unlike the real metal), solid Br₂ and Cl₂ molecules.", "Our list of phases has no other structure of this formula, so none was compared.", "A partly filled 5f shell has several states in r²SCAN, and a calculation can end in one that is up to 0.1 eV per atom above the lowest, with another gap and another ranking of the magnetic orders.", "The moments on plutonium are the spins alone, without the orbital moment, which opposes the spin and is usually as large or larger. The real moments on plutonium, and their order, may be quite different, or they may vanish.", "Plutonium has no stable isotope, so this crystal is radioactive.", "Its gap is called direct or indirect in the zone of the magnetic cell, which is twice as large as the crystal's primitive cell and folds its bands. r²SCAN puts the filled 5f levels of plutonium too high and the empty ones too low, so the real gap may be much wider than r²SCAN's, as it was by 1.5 to 2 eV in our tests of three dioxides.", "With spin–orbit coupling a gap in r²SCAN+rVV10 is usually too narrow, so it needn't be nearer the real one than the gap without.", "r²SCAN+rVV10 can choose the wrong magnetic order, or give one to a crystal that really has none."], "values": {"formation_energy_eV_per_atom": -2.176, "energy_above_hull_meV_per_atom": 28, "cohesive_energy_eV_per_atom": 3.67, "band_gap_eV": 0.89, "gap_is_direct": true, "least_direct_gap_eV": 0.89, "density_g_per_cm3": 4.48, "volume_Å3_per_atom": 33.39, "magnetic_order": "antiferromagnetic", "kind_of_order_is_decided_in_this_method": true, "net_moment_μB_per_formula_unit": 0.0, "formation_energy_with_spin_orbit_eV_per_atom": -2.186, "band_gap_with_spin_orbit_eV": 0.64, "dimensions_of_bonding": 3, "is_polar": false, "nearest_neighbours_Å": {"Pu–Cl": 2.59, "Pu–Br": 2.74, "Cs–Cl": 3.75}, "neighbours": {"Cs": "8 Cl at 3.75 Å and 4 Br at 3.78 Å [CsCl₈Br₄ cuboctahedron]", "Pu": "4 Cl at 2.59 Å and 2 Br at 2.74 Å [PuCl₄Br₂ octahedron]", "Br": "1 Pu at 2.74 Å and 4 Cs at 3.78 Å", "Cl": "1 Pu at 2.59 Å and 4 Cs at 3.75 Å"}, "lowest_mixture_of_other_formulas": [{"formula": "Cs2PuCl6", "space_group": "P-3m1", "share_of_atoms": 0.667, "formation_energy_eV_per_atom": -2.354, "structure_is_from": "the Materials Project"}, {"formula": "Cs2PuBr6", "space_group": "Fm-3m", "share_of_atoms": 0.333, "formation_energy_eV_per_atom": -1.905, "structure_is_by_analogy": true}], "energy_above_that_mixture_meV_per_atom": 28}, "structure": {"cell": {"a": 7.557, "c": 10.524}, "sites": [["Cs", "4d", 0, 0.5, 0.25], ["Pu", "2a", 0, 0, 0], ["Br", "4e", 0, 0, 0.2607], ["Cl", "8h", 0.242, 0.242, 0]], "relaxed_in": "r²SCAN+rVV10", "before_relaxation": {"source": "a calculated one from the Alexandria database", "space_group": "I4/mmm", "cell": {"a": 7.866, "c": 11.001}, "sites": [["Cs", "4d", 0, 0.5, 0.25], ["Pu", "2a", 0, 0, 0], ["Br", "4e", 0, 0, 0.2519], ["Cl", "8h", 0.2334, 0.2334, 0]]}}, "run_times": {"relaxation_and_ground_state": ["The learned potential PET-OMat, first guess at the structure, which DFT may not use (9 atoms): 10 s on 4 vCPUs (AMD EPYC).", "r²SCAN+rVV10 single point, 6 runs (spin-polarised): from 18 s (9 atoms, 75 k-points, light settings) to 46 s (9 atoms, 4×4×4 k-mesh, light settings) on 4 vCPUs, summing to 2.8 min.", "r²SCAN+rVV10 single point, 2 runs (18 atoms, spin-polarised): 22 s (32 k-points, light settings) and 32 s (64 k-points) on 16 vCPUs (Intel Xeon).", "r²SCAN+rVV10 relaxation (9 atoms, 75 k-points, spin-polarised, 10 steps): 1.9 min on 16 vCPUs (Intel Xeon).", "r²SCAN+rVV10 single point with band energies, 3 runs (18 atoms, spin-polarised): from 42 s (36 k-points, bands at 12 k-points) to 69 s (64 k-points, bands at 38 k-points) on 16 vCPUs (Intel Xeon), summing to 2.6 min.", "r²SCAN+rVV10+SOC single point with band energies, 2 runs (18 atoms, 36 k-points): 5.0 min (bands at 12 k-points) and 19 min (with a search for the band edges over many further k-points) on 16 vCPUs (Intel Xeon).", "Together these used 8.2 vCPU-hours."]}}